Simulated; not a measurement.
{"step": "CCHO* → HCO* + C*", "face": "Ru(0001)", "about": "Part of a network of reactions for the thermal atomic layer deposition of Ru on itself. The slab was cut from the crystal at rev-vdW-DF2's lattice (a = 2.711, c = 4.276 Å), and is 6.4 Å thick, with its lowest 50% of atoms held. In rev-vdW-DF2's tests of this slab with Cl, CO and an adatom, a finer k-mesh than the energies' moved an energy of adsorption by up to 0.01 eV (0.5%), a wider cell (where the site was the same) by 0.01 eV (0.6%), and more held layers by 0.07 eV (3.3%), where the percentages are of those energies' mean size.", "method": "Plane-wave PAW DFT in our DFT code. rev-vdW-DF2 made the structures and vibrations, from starts that learned potentials proposed, and r²SCAN+rVV10, optB88-vdW and RPBE are single points on those structures. optB88-vdW is close kin to rev-vdW-DF2, so their agreement shows little, and RPBE has no dispersion, so it binds large fragments too weakly. A star marks what is adsorbed. Each fragment is alone in its cell on a clean face, where a film that grows is crowded and rough. Energies are electronic, with no zero-point energy unless they say so. The slab is Ru64, with its lowest 32 atoms held, in a cell of 1.02 nm² by 22.5 Å, with a dipole correction. Its k-mesh is 2×2 shifted for structures and 3×3 shifted for energies, which are extrapolated from a Gaussian smearing of 0.2 eV. Each energy had a search for lower electronic states. rev-vdW-DF2's also tested for a magnet, and the other methods have spin only where it found one. Wavenumbers are with the slab held still, so by the reduced mass the stretch of a bond to one of its atoms is too low, by up to about half where that atom is much the lighter. Reactants and products are each at their lowest found, and apart, from runs that aren't among those timed here. Atoms count as bonded within 1.22 times the sum of their covalent radii plus 0.1 Å, and hollows of different stacking aren't told apart.", "search": "The learned potential PET-MAD began 18 scans and 40 guesses with the bonds half made, and refined the lowest, which it also tried at 24 other places. Another learned potential climbed from 32 copies of the lowest tops. DFT tried 1 of the lowest paths, and a lower one may exist. Moves between sites and conformers are taken to be faster than the step. One calculator jumped between all these structures, which is the likely cause of any warning on its trajectory's energy.", "known_errors": ["Against 15 barriers of small molecules on Ru, Rh, Ir and NiAl, derived from measurements (three are those of functionals that match molecular beams, one of them RPBE), the mean absolute error was 0.41 eV (46% of the mean size) in rev-vdW-DF2, 0.50 (55%) in r²SCAN+rVV10, 0.35 (39%) in optB88-vdW and 0.16 (18%) in RPBE. On average rev-vdW-DF2 put the 7 from the gas 0.56 eV (77%) too low, the 5 splittings on the surface 0.29 eV (31%) too low and the 3 recombinations 0.28 eV (22%) too high. In rev-vdW-DF2, 29 differences between them of over 0.2 eV (0.87 on average) were 58% off, and 86% had the right sign. So rev-vdW-DF2 missed our pass mark (0.2 eV and 25%, with differences under 50% off and 85% right in sign). RPBE met it. Trends between faces are barely tested. No measured case had a halogen, a precursor or a large ligand, or was on Mo or a silicide.", "A random 162 steps were searched again on PET-MAD alone, about three times as hard and from another seed. In rev-vdW-DF2 its top was over 0.1 eV lower (about 14% of a typical barrier) in 24, and that much higher in 11. Only 10 of the lower ones were converged saddles that lead to the products, and those were at most 0.5 eV lower.", "As a test of the program alone, VASP made r²SCAN+rVV10 single points on the same structures for 1099 steps of smaller fragments without spin. Its barriers differed from our DFT code's by a mean 0.004 eV (0.6% of their mean size), and by at most 0.03."], "outcome": "The top is a saddle that was converged on DFT's forces, with a negative curvature along its mode. DFT relaxations from its two sides gave the structures before and after it. Those could stop at 0.05 eV/Å, so either may be a shelf and no true minimum.", "top_above_the_reactants_eV": {"rev-vdW-DF2": 0.55, "r²SCAN+rVV10": 0.52, "optB88-vdW": 0.56, "RPBE": 0.55, "range": "0.04 eV, 7% of their mean size (0.04 eV without RPBE)"}, "reaction_energy_eV": {"rev-vdW-DF2": -0.06, "r²SCAN+rVV10": -0.18, "optB88-vdW": -0.03, "RPBE": 0.01, "range": "0.19 eV, of values near zero (0.15 eV without RPBE)", "signs": "too near zero to tell"}, "rates": {"about": "By transition-state theory, at kT/h over the highest in free energy of the top and the two sides, with no tunnelling, diffusion or count of equivalent paths. Where two fragments meet, a constant is per site, and is to be multiplied by both coverages. The adsorbate's atoms vibrate harmonically on a rigid slab, with imaginary modes and those under 50 cm⁻¹ raised to that, which understates the entropy of what is loosely bound.", "°C": [200, 300, 400], "forward": {"rev-vdW-DF2_zero_point_change_to_the_top_eV": -0.04, "rev-vdW-DF2_prefactor_over_the_top_at_300_°C_per_s": "5.0e+12", "log10_rate_constant_per_s": {"rev-vdW-DF2": [7.3, 8.3, 9.0], "r²SCAN+rVV10": [7.6, 8.5, 9.2], "optB88-vdW": [7.1, 8.1, 8.8], "RPBE": [7.3, 8.3, 9.0], "range": [0.5, 0.4, 0.4], "range_without_RPBE": [0.5, 0.4, 0.4]}}, "backward": {"rev-vdW-DF2_zero_point_change_to_the_top_eV": 0.0, "rev-vdW-DF2_prefactor_over_the_top_at_300_°C_per_s": "4.1e+12", "log10_rate_constant_per_s": {"rev-vdW-DF2": [6.1, 7.3, 8.1], "r²SCAN+rVV10": [5.2, 6.5, 7.4], "optB88-vdW": [6.3, 7.4, 8.2], "RPBE": [6.9, 7.9, 8.6], "range": [1.7, 1.4, 1.2], "range_without_RPBE": [1.1, 0.9, 0.8]}}}, "in_rev-vdW-DF2": {"apart": {"CCHO*": "C to 3 Ru; C to 1 Ru; O to 1 Ru", "HCO*": "C to 2 Ru; O to 2 Ru", "C*": "C to 3 Ru"}, "along_the_path": {"before": {"eV_against_the_top_on_the_structures_mesh": -0.57, "parting_C1–C2_Å": 1.45, "bonded": "C to 3 Ru; C to 1 Ru; O to 1 Ru"}, "top": {"eV_against_the_top_on_the_structures_mesh": 0.0, "parting_C1–C2_Å": 1.95, "bonded": "C to 3 Ru; C to 1 Ru; O to 1 Ru"}, "after": {"eV_against_the_top_on_the_structures_mesh": -0.5, "parting_C1–C2_Å": 2.96, "bonded": "C to 3 Ru; C to 2 Ru; O to 1 Ru"}}, "at_the_top": {"bonds_to_the_slab_Å": {"C1–Ru(s)": [1.94, 1.95, 2.02], "C2–Ru(s)": [2.05], "O4–Ru(s)": [2.13]}, "own_bonds_Å": {"C2–H3": 1.1, "C2–O4": 1.27}, "bader_charge_e": -0.91, "bader_charges_e": {"C1": -0.6, "C2": 0.65, "H3": 0.09, "O4": -1.05}, "work_function_eV": {"clean": 5.3, "with_it": 5.23}, "d_band_centre_of_the_bonded_atoms_when_clean_eV": -1.46, "largest_move_of_a_slab_atom_Å": 0.13, "wavenumbers_cm-1": "311i 189 245 361 408 488 524 572 817 1205 1295 2944", "structure_Å": "C1 0.00 0.00 1.14; C2 -0.67 1.63 1.98; H3 -0.08 1.74 2.90; O4 -1.94 1.70 2.07; Ru(s) -1.38 -0.79 0.04; Ru(s) 0.06 1.71 0.06; Ru(s) 1.47 -0.73 0.10; Ru(s) -2.65 1.66 0.06"}}, "run_times": ["a search for a fragment's poses with the learned potential PET-MAD (68 atoms): 228 s on 16 vCPUs (AMD EPYC).", "a search for a step's saddles with the learned potential PET-MAD (68 atoms): 634 s on 16 vCPUs (AMD EPYC).", "rev-vdW-DF2 search for a saddle and its ends in our DFT code, with the learned potential PET-MAD choosing the steps (68 atoms): 340 s on 16 vCPUs (AMD EPYC).", "rev-vdW-DF2 relaxation of a slab in our DFT code (64 atoms): 29 s on 16 vCPUs (AMD EPYC).", "rev-vdW-DF2 single point on a slab in our DFT code, with a search for lower electronic states, 3 runs (64 to 68 atoms): 16 to 330 s each on 16 vCPUs (AMD EPYC).", "r²SCAN+rVV10 single point on a slab in our DFT code, with a search for lower electronic states, 2 runs (64 to 68 atoms): 130 to 233 s each on 16 vCPUs (AMD EPYC).", "optB88-vdW single point on a slab in our DFT code, with a search for lower electronic states, 2 runs (64 to 68 atoms): 32 to 81 s each on 16 vCPUs (AMD EPYC).", "RPBE single point on a slab in our DFT code, with a search for lower electronic states, 2 runs (64 to 68 atoms): 24 to 52 s each on 16 vCPUs (AMD EPYC).", "searches for saddles and their ends with a learned potential, and not DFT (68 atoms): 24 s on one shared H100.", "rev-vdW-DF2 force constants of an adsorbate by finite differences in our DFT code (68 atoms): 423 s on 16 vCPUs (AMD EPYC)."]}